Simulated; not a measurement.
{"formula": "SrMoSiO5", "space_group": "C2/c", "property": "electronic permittivity and Born charges", "method": {"name": "HSE06 perturbation theory, with the ions held, on the structure from r²SCAN+U (U = 2.7 eV on Mo), in its magnetic order", "program": "dft", "known_error": "In our tests of HSE06 on 15 magnetic insulators, beside four in which it gave no value or didn't finish, the electronic permittivity was typically 6% from the measured one, and no crystal's mean error was much over 10%, except in two compounds of Eu, whose values were 20 and 51% too high, but no tested crystal had a moment on a 4d or 5d metal."}, "notes": ["The indices and the reflectance, at normal incidence, hold well below the gap and above the vibrations, and the polarisability is by Clausius and Mossotti's relation. A single permittivity is a mean over directions, and the single index and the reflectance follow from the mean electronic permittivity. The principal indices are listed lowest first, and the birefringence is their spread.", "Tensors have x along a and y in the plane of a and b, and a Born tensor is that of the atom at its site's listed position, with a row for each direction of the field. An element's sites are numbered in the structure's order.", "The structure's stability wasn't tested in HSE06.", "The remaining notes are on the crystal's structure and ground state.", "The gap in r²SCAN+U may be too narrow, but a U on Mo or W can also open a gap in a crystal that is really a metal.", "r²SCAN+U can choose the wrong magnetic order, or give one to a crystal that really has none."], "caution": "Some of these results are doubtful; see the notes after them.", "structure": {"cell": {"a": 6.795, "b": 9.088, "c": 7.295, "beta": 114.25}, "sites": [["Sr", "4e", 0, 0.3338, 0.25], ["Mo", "4a", 0, 0, 0], ["Si", "4e", 0, 0.6852, 0.25], ["O", "4e", 0, 0.0629, 0.25], ["O", "8f", 0.0975, 0.2145, 0.6197], ["O", "8f", 0.1838, 0.4258, 0.9045]], "relaxed_in": "r²SCAN+U (U = 2.7 eV on Mo)", "starting_structure": "a calculated one from the Alexandria database"}, "values": {"electronic_permittivity": 6.48, "refractive_index": 2.54, "principal_refractive_indices": [1.88, 1.894, 3.508], "birefringence": 1.628, "reflectance_below_the_gap": 0.19, "electronic_polarisability_Å3_per_formula_unit": 15.8, "electronic_permittivity_tensor": [[4.92, 0, -3.2], [0, 3.59, 0], [-3.2, 0, 10.9]], "born_charges_e": [{"site": "Sr", "mean": 2.56, "tensor": [[2.64, 0, 0.17], [0, 2.77, 0], [0.18, 0, 2.27]]}, {"site": "Mo", "mean": 5.66, "tensor": [[3.82, 0.08, -2.16], [0.62, 4.23, 0.35], [1.41, 1.45, 8.93]]}, {"site": "Si", "mean": 3.6, "tensor": [[3.35, 0, 0.77], [0, 3.98, 0], [-0.13, 0, 3.48]]}, {"site": "O1", "mean": -3.15, "tensor": [[-0.81, 0, 2.75], [0, -1.71, 0], [-0.45, 0, -6.93]]}, {"site": "O2", "mean": -2.05, "tensor": [[-1.73, 0.22, 0.09], [0.27, -2.6, -0.71], [0.2, -0.71, -1.81]]}, {"site": "O3", "mean": -2.29, "tensor": [[-2.77, -0.73, -0.85], [-0.71, -2.04, -0.45], [-0.71, -0.61, -2.06]]}]}, "ground_state": {"method": "r²SCAN+U", "program": "dft", "energy_above_hull_meV_per_atom": 2, "magnetic_order": "antiferromagnetic"}, "notes_on_the_results": {"notes": ["Those differ slightly, which adds to the error of any difference between the runs, and can by itself fail a check.", "The field's first k-mesh was too coarse, so HSE06's response is from a finer one.", "Where the gap without exact exchange is narrow or closed, as it is here, HSE06's electronic permittivity can be far off."]}, "run_times": {"this_property": ["HSE06 single point (32 atoms, 24 k-points, spin-polarised): 9.7 min on 16 vCPUs (Intel Xeon).", "HSE06 DFPT permittivity and Born charges with their ground state (32 atoms, 24 k-points, spin-polarised): 38 min on 32 vCPUs (AMD EPYC).", "PBEsol+U single point, 2 runs (32 atoms, 24 k-points, spin-polarised): 15 to 21 s each on 4 vCPUs (AMD EPYC).", "PBEsol+U single point (32 atoms, 96 k-points, spin-polarised): 15 s on 16 vCPUs (AMD EPYC).", "PBEsol+U search for the lowest filling of the orbitals (32 atoms, 8 k-points, spin-polarised, light settings): 93 s on 4 vCPUs (AMD EPYC).", "PBEsol+U single point with band energies, 3 runs (32 atoms, 96 k-points, spin-polarised): from 24 s (bands at 17 k-points) to 47 s (bands at 71 k-points) on 16 vCPUs, summing to 97 s.", "HSE06 DFPT permittivity and Born charges with their ground state (32 atoms, 90 k-points, further k-points of its own for the field's response, spin-polarised): 1.8 h on 32 vCPUs (AMD EPYC).", "Together these used 82 vCPU-hours."]}}